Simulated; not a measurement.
{"title": "HI turning OH into H₂O, on amorphous HfO₂ with 6.7 OH per nm²", "sort": "an anion's removal by an acid", "process": "chemical etching, by neutral molecules or atoms in a vacuum, with no ions, light or solvent", "equation": "*Hf + *OH + HI(g) → *Hf–I + H₂O(g)", "notation": "A star marks an atom that is bound to the rest of the solid, a dot a dangling bond, and (g) one molecule or atom in the gas.", "surface": "amorphous HfO₂ with 6.7 OH per nm².", "molecules": ["HI, hydrogen iodide"], "series": [{"series": "A molecule parts over two of the surface's atoms (the proton's relay: none; the surface: amorphous HfO₂ with 6.7 OH per nm²; the atoms to which its halves are drawn: Hf and OH)", "what_changes": "the etchant", "here": "HI"}, {"series": "A molecule parts over two of the surface's atoms (the etchant: HI; the proton's relay: none; the atoms to which its halves are drawn: a cation and OH)", "what_changes": "the surface and its site", "here": "amorphous HfO₂ with 6.7 OH per nm²; Hf and OH"}], "method": {"slab": "The slab was cut from a glass that the learned potential PET-MAD-S 1.6 quenched from the melt, and that r²SCAN+rVV10 relaxed to zero stress. Its lower part is held, and carries three split water molecules. That potential placed the water, and annealed the slab, and r²SCAN+rVV10 then chose among several forms. For this record DFT relaxed all but the 49 held atoms of the slab's 105 (Hf₂₈H₁₄O₆₃), in a periodic cell of 11.05 by 10.82 Å at 92° (1.19 nm²) that is 27.5 Å high.", "dft": "Plane-wave PAW DFT, with a cutoff of 540 eV (around which the plane waves fade out), the Γ point alone, Gaussian smearing of 0.01 eV and a dipole correction. Each gas is one molecule in a box, at the same cutoff. Structures were converged on r²SCAN+rVV10's own forces, to 0.03 eV/Å unless a doubt says otherwise, by our optimiser, in which a learned potential only chooses the next point. Each energy is then a single point with a search for lower electronic states, magnetic ones included. The values in HSE06-D3(BJ), rev-vdW-DF2, RPBE and ωB97M-V are such single points on r²SCAN+rVV10's structures, and not those methods' own minima or saddles. RPBE has no dispersion term, so can put a state that dispersion binds, as it does a large adsorbed molecule, far too high.", "search": "Paths were searched with the potential PET-MAD (PET-MAD-S 1.6, learned from r²SCAN without spin), with D3(BJ) added. From 16 choices of reacting atoms it relaxed 186 poses with the bonds half made, tried to climb from 31 of them to saddles, and drove the bonds from 16 other starts, and found 27 paths, repeats included. The choices were of these sorts: over two bonded atoms; over two atoms that aren't bonded. One of the lowest paths was then tried in DFT. A lower path, or another reaction altogether, may exist. Any barrier between the gas and the path's start wasn't searched for in DFT. Beside those counts, a second search from 40 new starts, with another learned potential, offered DFT two further paths. The lowest product was also sought by a second search, from new starts.", "zero_point_terms": "They are harmonic, from the vibrations of 11 atoms at and around the reacting bonds, with all the others held.", "warnings": "The optimiser's points go through the program's interface for dynamics, which can warn of a trajectory's energy whenever the search jumps to an unrelated structure. A real change of electronic state at a given structure shows against its single point, and is then listed as a doubt."}, "known_errors": ["This sort of step hasn't been checked against measurements. Where 17 saddles from the same search were set against experiments, mostly for small molecules on silicon and metals, r²SCAN+rVV10's energy from the gas was off by 0.38 eV on average (70% of their mean size), and too low in 16.", "In a random 44 steps with a whole barrier, a harder search from another seed moved that by a mean 0.04 eV (3%), and lowered no highest saddle by over 0.05 eV, but in two it found only a barrier 0.3 or 0.5 eV (5 or 48%) higher. Of eight with a partial or stray path, it lowered one by 1.05 eV (75% of those barriers' mean). Of 11 with no barrier, it gave a saddle in one. ", "Energies are electronic ones, extrapolated to no smearing, with no zero-point, thermal or entropy terms and no spin–orbit coupling. They hold for this slab and coverage, and the slab's size wasn't varied for this case."], "doubts": ["This is one patch of 1.2 nm² of one glass, whose sites differ from each other and from other patches'."], "reacting_bonds": {"mechanism_searched": "The molecule's I goes to Hf. Its H goes to OH, which leaves as H₂O.", "site_and_mechanism": "over two bonded atoms", "bonds_to_form": ["Hf71–I106", "O100–H107"], "bonds_to_break": ["I106–H107"], "bonds_free_to_break_or_stay": ["O100–Hf71"]}, "outcome": "No barrier was found along this path. DFT followed it downhill to the reacted state. It starts 0.22 eV below the reactants apart, with the gas's nearest atom 2.5 Å from one of the surface's. The step's largest rise is from the path's end to the products apart.", "values": [{"quantity": "barrier from the path's start to its end", "definition": "No saddle was found, in r²SCAN+rVV10. The other methods didn't test that.", "eV": {"r²SCAN+rVV10": 0.0}}, {"quantity": "largest rise", "definition": "Each method's own largest rise from one state to a later one, between the reactants and the products, among the states that it calculated. In r²SCAN+rVV10 it's from the path's end to the products apart.", "eV": {"r²SCAN+rVV10": 0.85, "HSE06-D3(BJ)": 0.76, "rev-vdW-DF2": 0.71, "RPBE": 0.16, "ωB97M-V": 0.77}, "agreement": "The slab's 4 methods with dispersion span 0.14 eV, or 16% of r²SCAN+rVV10's value.", "zero_point_term_to_add_eV": {"r²SCAN+rVV10": -0.09}}, {"quantity": "reaction energy", "definition": "The energy of the products apart less that of the reactants apart. It's negative where the step releases energy. The surface after was relaxed from this path's end, and may not be in its lowest form.", "eV": {"r²SCAN+rVV10": -0.55, "HSE06-D3(BJ)": -0.8, "rev-vdW-DF2": -0.44, "RPBE": -0.32, "ωB97M-V": -0.58}, "agreement": "The slab's 4 methods with dispersion agree on the sign, and span 0.36 eV, or 65% of r²SCAN+rVV10's value. RPBE, without dispersion, has the same sign as r²SCAN+rVV10.", "zero_point_term_to_add_eV": {"r²SCAN+rVV10": 0.07}}, {"quantity": "reaction energy to the lowest product found", "definition": "The same equation's energy, to the lowest product of a separate search over sites and conformers, which a learned potential proposed and DFT relaxed. No path to that product was calculated. This case's series take this value. Its route or site: over two bonded atoms. In it Hf55 is bonded to O70, O81, O97, O94, O72, O51 and I106; I106 is bonded to Hf55.", "eV": {"r²SCAN+rVV10": -0.65, "HSE06-D3(BJ)": -0.87, "rev-vdW-DF2": -0.57, "RPBE": -0.56, "ωB97M-V": -0.68}, "agreement": "The slab's 4 methods with dispersion agree on the sign, and span 0.30 eV, or 46% of r²SCAN+rVV10's value. RPBE, without dispersion, has the same sign as r²SCAN+rVV10."}, {"quantity": "reaction energy before anything leaves", "definition": "The energy of the path's end less that of the reactants apart.", "eV": {"r²SCAN+rVV10": -1.4, "HSE06-D3(BJ)": -1.56, "rev-vdW-DF2": -1.15, "RPBE": -0.48, "ωB97M-V": -1.34}, "agreement": "The slab's 4 methods with dispersion agree on the sign, and span 0.41 eV, or 29% of r²SCAN+rVV10's value. RPBE, without dispersion, has the same sign as r²SCAN+rVV10.", "zero_point_term_to_add_eV": {"r²SCAN+rVV10": 0.16}}, {"quantity": "desorption energy of what leaves", "definition": "The energy of the products apart less that of the path's end. It includes the surface's relaxation afterwards, and no barrier to it was searched for.", "eV": {"r²SCAN+rVV10": 0.85, "HSE06-D3(BJ)": 0.76, "rev-vdW-DF2": 0.71, "RPBE": 0.16, "ωB97M-V": 0.77}, "agreement": "The slab's 4 methods with dispersion agree on the sign, and span 0.14 eV, or 16% of r²SCAN+rVV10's value. RPBE, without dispersion, has the same sign as r²SCAN+rVV10.", "zero_point_term_to_add_eV": {"r²SCAN+rVV10": -0.09}}], "notes": ["DFT's first path had no barrier, and ended on the surface, before anything left, at -1.40 eV from the reactants apart in r²SCAN+rVV10. It then tried the proposed paths whose products the potential put lower. That gave a path whose saddles and end reach -0.99 eV, and whose reaction energy, with any further reactions, is -0.65 eV. It was less sound or not clearly better, so this record gives the first. The first's reaction energy, with any further reactions, is -0.55 eV."], "states": {"about": "All of these are r²SCAN+rVV10's, unless a key names another method. An atom's number is its place in the cell, and a bonded neighbour is any atom within about 1.3 times the sum of the covalent radii, which at a saddle can be a mere contact. Energies count from the surface before the step, with any arriving gas far away. Stiff vibrations are the harmonic ones above 1300 cm⁻¹, of the atoms around the reacting bonds alone. A slab's gap and edges are those of the whole thin slab at its k-points, surface states and underside included, so they aren't the material's own. Where a molecule has no bound empty level, its LUMO is a state of its box. The dipole is the whole cell's, and is positive where its positive end is on top.", "in_order": [{"state": "the surface before the step", "is": "a minimum", "lengths_Å": {"O100–Hf71": 2.0}, "stiff_vibrations_per_cm": [1322, 2605, 3675], "bonded_neighbours_Å": {"Hf71": "O100 2.00, O56 2.04, O80 2.06, O70 2.12, O67 2.20, O61 2.25", "O100": "H101 0.97, Hf71 2.00"}, "bader_charges_e": {"Hf71": 2.71, "O100": -1.28}, "gap_eV": {"r²SCAN+rVV10": 4.29, "HSE06-D3(BJ)": 5.31}, "band_edges_from_the_vacuum_eV": {"r²SCAN+rVV10": {"highest_filled": -5.69, "lowest_empty": -1.4}, "HSE06-D3(BJ)": {"highest_filled": -6.39, "lowest_empty": -1.07}}, "dipole_e_Å": 0.45}, {"state": "the arriving gas", "is": "a molecule of HI", "lengths_Å": {"I106–H107": 1.61}, "stiff_vibrations_per_cm": [2322], "bonded_neighbours_Å": {"I106": "H107 1.61", "H107": "I106 1.61"}, "bader_charges_e": {"I106": 0.06, "H107": -0.06}, "homo_lumo_gap_eV": {"r²SCAN+rVV10": 5.62, "HSE06-D3(BJ)": 6.19}}, {"state": "the path's start", "is": "no minimum, but the point from which DFT's free relaxation began, as the potential's search placed it", "energy_eV": -0.22, "lengths_Å": {"Hf71–I106": 5.51, "O100–H107": 2.47, "I106–H107": 1.62, "O100–Hf71": 2.01}}, {"state": "the path's end", "is": "a minimum", "energy_eV": -1.4, "lengths_Å": {"Hf71–I106": 3.58, "O100–H107": 0.97, "I106–H107": 3.12, "O100–Hf71": 2.24}, "stiff_vibrations_per_cm": [1357, 1700, 2314, 2336, 3721], "bonded_neighbours_Å": {"Hf71": "O56 2.03, O80 2.04, O70 2.07, O61 2.10, O67 2.19, O100 2.24, I106 3.58", "O100": "H107 0.97, H101 1.04, Hf71 2.24", "I106": "Hf71 3.58", "H107": "O100 0.97"}, "bader_charges_e": {"Hf71": 2.71, "O100": -1.26, "I106": -0.75, "H107": 0.6}, "gap_eV": {"r²SCAN+rVV10": 3.61, "HSE06-D3(BJ)": 4.36}, "dipole_e_Å": 0.04}, {"state": "the surface after the step", "is": "a minimum", "lengths_Å": {"Hf71–I106": 2.93}, "stiff_vibrations_per_cm": [1353, 2558], "bonded_neighbours_Å": {"Hf71": "O56 2.02, O80 2.04, O70 2.09, O61 2.14, O67 2.18, I106 2.93", "I106": "Hf71 2.93"}, "bader_charges_e": {"Hf71": 2.64, "I106": -0.66}, "gap_eV": {"r²SCAN+rVV10": 4.31, "HSE06-D3(BJ)": 5.18}, "band_edges_from_the_vacuum_eV": {"r²SCAN+rVV10": {"highest_filled": -6.29, "lowest_empty": -1.98}, "HSE06-D3(BJ)": {"highest_filled": -6.77, "lowest_empty": -1.59}}, "dipole_e_Å": 0.08}, {"state": "the leaving gas", "is": "a molecule of H₂O", "lengths_Å": {"O100–H107": 0.96}, "stiff_vibrations_per_cm": [1642, 3812, 3912], "bonded_neighbours_Å": {"O100": "H101 0.96, H107 0.96", "H107": "O100 0.96"}, "bader_charges_e": {"O100": -1.14, "H107": 0.57}, "homo_lumo_gap_eV": {"r²SCAN+rVV10": 7.22, "HSE06-D3(BJ)": 7.97}}]}, "structures": {"about": "Positions in Å of the reacting groups and the atoms that hold them, with the vacuum along +z. The minima and saddles are r²SCAN+rVV10's. The slab is periodic in its plane, so two bonded atoms may be printed a cell apart.", "the path's start": "O56 6.74 6.88 13.47; O61 8.29 4.70 14.81; O67 7.93 8.75 14.86; O70 5.86 5.34 15.82; Hf71 7.45 6.68 15.40; O80 9.49 6.83 15.62; O100 6.84 7.48 17.13; H101 6.17 6.99 17.64; I106 8.63 7.16 20.76; H107 8.08 7.47 19.26", "the path's end": "O56 6.80 6.87 13.46; O61 8.28 4.78 14.67; O67 7.90 8.73 14.91; O70 5.80 5.52 15.73; Hf71 7.51 6.62 15.35; O80 9.52 6.86 15.62; O100 6.81 7.49 17.29; H101 6.09 6.87 17.73; I106 8.41 4.45 18.05; H107 7.54 7.45 17.92"}, "run_times": ["search for the step's paths with the learned potential PET-MAD and D3(BJ) (107 atoms): 4,793 s on 16 vCPUs (AMD EPYC).", "starts for a second search with the learned potential PET-MAD and D3(BJ) (107 atoms): 230 s on 8 vCPUs (Intel Xeon).", "searches for saddles and their ends with a learned potential, and not DFT (107 atoms): 78 s on one shared H100.", "single points on a second search's paths with the learned potential PET-MAD and D3(BJ) (107 atoms): 165 s on 4 vCPUs (AMD EPYC).", "r²SCAN+rVV10 relaxation, with the learned potential PET-MAD choosing the steps, 10 runs (104 to 107 atoms): 40 to 239 s each on 16 vCPUs (AMD EPYC, AMD EPYC 9755, Intel Xeon).", "r²SCAN+rVV10 single point, with a search for lower electronic states, 15 runs (104 to 107 atoms): 77 to 263 s each on 16 vCPUs (AMD EPYC, Intel Xeon 6975P-C, Intel Xeon Platinum 8488C).", "r²SCAN+rVV10 relaxation of a molecule in the DFT code, with the learned potential PET-MAD choosing the steps, 3 runs (2 to 3 atoms): 12 to 26 s each on 8 vCPUs (AMD EPYC).", "r²SCAN+rVV10 single point of a molecule in the DFT code, with a search for lower electronic states, 3 runs (2 to 3 atoms): 15 to 24 s each on 8 vCPUs (AMD EPYC).", "r²SCAN+rVV10 search for saddles and their ends in the DFT code, with the learned potential PET-MAD choosing the steps, 4 runs (107 atoms): 275 to 1,262 s each on 16 vCPUs (AMD EPYC, Intel Xeon).", "search for the lowest product with the learned potential PET-MAD and D3(BJ) (107 atoms): 644 s on 16 vCPUs (AMD EPYC).", "first guesses at the step's saddles with the learned potential PET-MAD and D3(BJ) (107 atoms): 463 s on 16 vCPUs (AMD EPYC).", "relaxations with a learned potential, and not DFT (104 atoms): 37 s on one shared H100.", "checks of the proposed structures with the learned potential PET-MAD and D3(BJ) (107 atoms): 46 s on 8 vCPUs (AMD EPYC).", "relaxations with the learned potential PET-MAD and D3(BJ) (104 atoms): 125 s on 8 vCPUs (AMD EPYC).", "rev-vdW-DF2 single point, with a search for lower electronic states, 2 runs (104 to 105 atoms): 41 to 73 s each on 16 vCPUs (AMD EPYC).", "RPBE single point, with a search for lower electronic states, 2 runs (104 to 105 atoms): 31 to 58 s each on 16 vCPUs (AMD EPYC).", "HSE06-D3(BJ) single point, with a search for lower electronic states, 2 runs (104 to 105 atoms): 18 to 22 s each on one H200.", "ωB97M-V single point, with a search for lower electronic states (104 atoms): 40 s on one H100.", "rev-vdW-DF2 single point of a molecule in the DFT code, with a search for lower electronic states, 3 runs (2 to 3 atoms): 14 to 17 s each on 8 vCPUs (AMD EPYC).", "RPBE single point of a molecule in the DFT code, with a search for lower electronic states, 3 runs (2 to 3 atoms): 9 to 11 s each on 8 vCPUs (AMD EPYC).", "HSE06-D3(BJ) single point of a molecule in the DFT code, with a search for lower electronic states, 3 runs (2 to 3 atoms): 14 to 17 s each on 8 vCPUs (AMD EPYC).", "ωB97M-V single point of a molecule in the DFT code, with a search for lower electronic states, 3 runs (2 to 3 atoms): 48 to 52 s each on 8 vCPUs (AMD EPYC).", "ωB97M-V single point, with a search for lower electronic states (105 atoms): 37 s on one H200.", "rev-vdW-DF2 single points on 2 structures in the DFT code, with a search for lower electronic states (107 atoms): 152 s on 16 vCPUs (AMD EPYC).", "RPBE single points on 2 structures in the DFT code, with a search for lower electronic states (107 atoms): 130 s on 16 vCPUs (AMD EPYC).", "HSE06-D3(BJ) single points on 2 structures in the DFT code, with a search for lower electronic states (107 atoms): 36 s on one H100.", "ωB97M-V single points on 2 structures in the DFT code, with a search for lower electronic states (107 atoms): 73 s on one H100.", "r²SCAN+rVV10 force constants by finite differences in the DFT code, 8 runs (104 to 107 atoms): 115 to 871 s each on 16 vCPUs (AMD EPYC).", "r²SCAN+rVV10 force constants by finite differences in the DFT code, 3 runs (2 to 3 atoms): 31 to 60 s each on 8 vCPUs (AMD EPYC).", "rev-vdW-DF2 single points on 4 structures in the DFT code, with a search for lower electronic states (107 atoms): 266 s on 16 vCPUs (AMD EPYC).", "RPBE single points on 4 structures in the DFT code, with a search for lower electronic states (107 atoms): 201 s on 16 vCPUs (AMD EPYC).", "HSE06-D3(BJ) single points on 4 structures in the DFT code, with a search for lower electronic states (107 atoms): 70 s on one H100.", "ωB97M-V single points on 4 structures in the DFT code, with a search for lower electronic states (107 atoms): 146 s on one H200."]}